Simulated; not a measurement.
{"formula": "SnSe", "space_group": "Pnma", "property": "the elastic constants, and the bulk, shear and Young's moduli, in HSE06+D3", "method": {"name": "small strains in HSE06, starting from the crystal as relaxed in HSE06+D3", "program": "dft", "run_in": "HSE06+D3", "as_run": ["The DFT code strained the relaxed crystal in HSE06+D3. Its stresses are corrected for a coarse k-mesh by runs of r²SCAN+rVV10."], "by_quantity": ["bulk modulus: HSE06+D3, Hill's mean"], "in_general": "The crystal is relaxed in HSE06, with D3 dispersion if its ground state is in HSE06+D3 or has layers, chains or molecules, and strained slightly along each independent direction, in its magnetic order. Each cell's atoms are relaxed on a coarse k-mesh, and r²SCAN's change of stress on a fine one corrects for that, except in magnetic, correlated or nearly gapless insulators. The moduli are Hill's means at 0 K. The DFT code relaxes the crystal and each strained cell's atoms, and gives the stresses. Our own scripts combine them and fit the constants."}, "notes": ["The DFT code strained the relaxed crystal in HSE06+D3. Its stresses are corrected for a coarse k-mesh by runs of r²SCAN+rVV10."], "values": {"bulk_modulus_in_HSE06+D3_in_GPa": 42, "shear_modulus_in_HSE06+D3_in_GPa": 28, "Young's_modulus_in_HSE06+D3_in_GPa": 69}, "structure": {"cell": {"a": 11.242, "b": 4.092, "c": 4.384}, "sites": [["Sn", "4c", 0.1152, 0.25, 0.0986], ["Se", "4c", 0.3558, 0.25, 0.0182]], "relaxed_in": "HSE06+D3", "starting_structure": "a calculated one from the Materials Project"}, "notes_on_the_results": {"notes": ["Elastic constants in GPa (atoms relaxed under strains of about 1%, x along a and y in the plane of a and b): C₁₁ = 87.5, C₁₂ = 17.8, C₁₃ = 21.0, C₂₂ = 91.2, C₂₃ = 39.8, C₃₃ = 50.4, C₄₄ = 49.8, C₅₅ = 28.8, C₆₆ = 27.7.", "A polycrystal, by Hill's mean: bulk modulus 41.6 GPa, shear modulus 28.3 GPa, Young's modulus 69.2 GPa, Poisson's ratio 0.22.", "Held at the hybrid's lattice and not its own, and with its atoms relaxed, r²SCAN+rVV10 gives a bulk modulus of 47.9 GPa and a shear modulus of 27.4 GPa."]}, "run_times": {"this_calculation": ["r²SCAN+rVV10 relaxation in a fixed cell for the elastic constants, 7 runs (8 atoms, 270 k-points): from 38 s to 3.0 min (both of those: 6 steps) on 16 vCPUs (Intel Xeon), summing to 12 min.", "HSE06+D3 relaxation in a fixed cell for the elastic constants, 6 runs (8 atoms, 36 k-points): from 2.5 min to 4.2 min (both of those: 5 steps) on 16 vCPUs, summing to 19 min.", "r²SCAN+rVV10 single point for the elastic constants, 6 runs (8 atoms, 36 k-points): 9 to 23 s each on 4 vCPUs (Intel Xeon), summing to 75 s.", "r²SCAN+rVV10 single point for the elastic constants, 6 runs (8 atoms, 270 k-points): 5 to 25 s each on 16 vCPUs, summing to 83 s.", "Together these used 8.7 vCPU-hours."]}}